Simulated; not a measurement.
{"fragment": "CH3CH2O", "formula": "C2H5O", "face": "Rh(111)", "about": "Part of a network of reactions for the thermal atomic layer deposition of Rh on itself. The slab was cut from the crystal at rev-vdW-DF2's lattice (a = 3.811 Å), and is 6.6 Å thick, with its lowest 50% of atoms held. In rev-vdW-DF2's tests of this slab with Cl, CO and an adatom, a finer k-mesh than the energies' moved an energy of adsorption by up to 0.01 eV (0.6%), a wider cell (where the site was the same) by 0.04 eV (2.1%), and more held layers by 0.06 eV (3.0%), where the percentages are of those energies' mean size. The clean slab has no moment in rev-vdW-DF2, but r²SCAN+rVV10 has a magnetic state that is 3 meV an atom lower, which isn't used.", "method": "Plane-wave PAW DFT. rev-vdW-DF2 made the structures and vibrations, from starts that learned potentials proposed, and r²SCAN+rVV10, optB88-vdW and RPBE are single points on those structures. optB88-vdW is close kin to rev-vdW-DF2, so their agreement shows little, and RPBE has no dispersion, so it binds large fragments too weakly. A star marks what is adsorbed. Each fragment is alone in its cell on a clean face, where a film that grows is crowded and rough. Energies are electronic, with no zero-point energy unless they say so. The slab is Rh64, with its lowest 32 atoms held, in a cell of 1.01 nm² by 25 Å, with a dipole correction. Its k-mesh is 2×2 shifted for structures and 3×3 shifted for energies, which are extrapolated from a Gaussian smearing of 0.2 eV. Each energy had a search for lower electronic states. rev-vdW-DF2's also tested for a magnet, and the other methods have spin only where it found one. Free molecules and solids were relaxed in rev-vdW-DF2 too, in cells and meshes of their own, and each method has one cutoff for them and the slab. Atoms count as bonded within 1.22 times the sum of their covalent radii plus 0.1 Å, and hollows of different stacking aren't told apart. Wavenumbers are with the slab held still, so by the reduced mass the stretch of a bond to one of its atoms is too low, by up to about half where that atom is much the lighter.", "search": "The learned potential PET-MAD relaxed 112 starts, which were made by docking it at random sites. It then tried 64 changes to the lowest. Another learned potential relaxed 144 more starts. DFT relaxed 5 of the proposed structures.", "known_errors": ["Against 9 binding energies of H, O and small molecules on Ru, Rh and Ir, derived from measurements, the mean absolute error was 0.33 eV (29% of the mean size) in rev-vdW-DF2, 0.49 (43%) in r²SCAN+rVV10, 0.33 (29%) in optB88-vdW and 0.29 (25%) in RPBE. In rev-vdW-DF2, all of them were too strong. RPBE's error is mostly that of NH₃ and two alkanes, which it binds too weakly or not at all. In rev-vdW-DF2, 7 differences between them of over 0.2 eV (0.61 on average) were 25% off, and 100% had the right sign. So rev-vdW-DF2 missed our pass mark (0.2 eV and 25%, with differences under 50% off and 85% right in sign). Trends between faces are barely tested. No measured case had a halogen, a precursor or a large ligand, or was on Mo or a compound.", "A random 75 early fragments were searched again, about three times as hard and from another seed. In rev-vdW-DF2 that found a state over 0.1 eV lower (3% of a mean formation energy) in 6 of them, by at most 0.8 eV. The larger ones among them had had about 50 to 65 starts on PET-MAD, where later ones have 112."], "first_starts_that_became_something_else_on_PET-MAD": {"CH3CO* + 2 H*": 1}, "formation_energy_eV": {"reaction": "2 CH4(g) + H2O(g) → CH3CH2O* + 2.5 H2(g)", "rev-vdW-DF2": 1.19, "r²SCAN+rVV10": 1.19, "optB88-vdW": 1.1, "RPBE": 2.33, "range": "1.23 eV, 85% of their mean size (0.09 eV without RPBE)", "signs": "agree"}, "in_rev-vdW-DF2": {"bonded": "O to 3 Rh", "bonds_to_the_slab_Å": {"O8–Rh(s)": [2.13, 2.13, 2.13]}, "own_bonds_Å": {"C1–H2": 1.1, "C1–H3": 1.1, "C1–H4": 1.1, "C1–C5": 1.51, "C5–H6": 1.1, "C5–H7": 1.1, "C5–O8": 1.45}, "bader_charge_e": -0.4, "bader_charges_e": {"C1": 0.02, "H2": 0.01, "H3": 0.01, "H4": 0.01, "C5": 0.46, "H6": 0.03, "H7": 0.03, "O8": -0.96}, "work_function_eV": {"clean": 5.43, "with_it": 4.72}, "d_band_centre_of_the_bonded_atoms_when_clean_eV": -1.77, "largest_move_of_a_slab_atom_Å": 0.06, "wavenumbers_cm-1": "43 58 99 188 231 288 330 489 790 852 986 1067 1118 1244 1321 1352 1422 1428 1445 2929 2933 2971 3006 3012", "structure_Å": "C1 0.00 0.00 3.40; H2 0.00 -0.01 4.50; H3 -0.01 -1.04 3.04; H4 -0.92 0.50 3.05; C5 1.23 0.72 2.89; H6 2.16 0.22 3.22; H7 1.25 1.77 3.22; O8 1.25 0.73 1.45; Rh(s) -0.13 1.53 0.04; Rh(s) 1.26 -0.86 0.03; Rh(s) 2.64 1.52 0.04"}, "run_times": ["a search for a fragment's poses with the learned potential PET-MAD (72 atoms): 486 s on 16 vCPUs (AMD EPYC).", "relaxations with a learned potential, and not DFT (72 atoms): 24 s on one shared H100.", "rev-vdW-DF2 relaxation of a slab, 6 runs (64 to 72 atoms): 27 to 535 s each on 16 vCPUs (AMD EPYC).", "rev-vdW-DF2 single point on a slab, with a search for lower electronic states, 3 runs (64 to 72 atoms): 18 to 506 s each on 16 vCPUs (AMD EPYC).", "r²SCAN+rVV10 single point on a slab, with a search for lower electronic states, 2 runs (64 to 72 atoms): 101 to 200 s each on 16 vCPUs (AMD EPYC).", "optB88-vdW single point on a slab, with a search for lower electronic states, 2 runs (64 to 72 atoms): 40 to 96 s each on 16 vCPUs (AMD EPYC).", "RPBE single point on a slab, with a search for lower electronic states, 2 runs (64 to 72 atoms): 29 to 63 s each on 16 vCPUs (AMD EPYC).", "rev-vdW-DF2 force constants of an adsorbate by finite differences in the DFT code, 2 runs (72 atoms): 468 to 644 s each on 16 vCPUs (AMD EPYC)."]}